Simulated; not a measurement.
{"formula": "C12H15NO5S", "space_group": "P2_1", "property": "relaxed structure and formation energy", "method": {"name": "r²SCAN+rVV10", "program": "dft", "known_error": "On molecular and organic crystals with hydrogen in our tests, none with a Hubbard U, it put 14 formation energies 0.1 eV per atom below their measured enthalpies, and made volumes 5% too small, on average. Its competing phases and elements may have used any of our builds. Put on one zero, their energies agreed within 0.13 meV per atom in nine of ten, but about one magnetic run in fifty ended in another state."}, "notes": ["The hull is built from a list of measured and predicted phases of these elements, in the same method. Most of those were relaxed by a learned potential and then loosely by DFT, which in a few left the potential's cell as it was.", "The formation energy leaves out zero-point energy, which matters with so much hydrogen, and in our tests those of compounds rich in N–H bonds lay 0.06 to 0.19 eV per atom below their measured enthalpies.", "The cohesive energy is relative to free atoms, and not to free molecules.", "An organic compound can lie far above the hull and still keep, since its bonds change only over high barriers.", "The groups are judged by their atoms' distances, and leave out bonds to metals.", "A label such as C1 counts that element's sites, in the structure's order.", "The formation energy is relative to graphite, H₂ molecules, O₂ molecules, N₂ molecules and orthorhombic S₈.", "Our list of phases has no other structure of this formula, so none was compared.", "In a crystal of molecules, the gap in r²SCAN+rVV10 was typically 35 to 45% narrower than by G₀W₀ in our tests."], "structure": {"cell": {"a": 8.665, "b": 5.829, "c": 12.442, "beta": 101.76}, "sites": [["C", "2a", 0.055, 0, 0.3795], ["C", "2a", 0.0627, 0.9582, 0.8982], ["C", "2a", 0.0833, 0.6087, 0.8107], ["C", "2a", 0.1007, 0.5585, 0.6932], ["C", "2a", 0.1215, 0.7828, 0.3754], ["C", "2a", 0.1377, 0.163, 0.4508], ["C", "2a", 0.241, 0.6736, 0.8877], ["C", "2a", 0.2665, 0.7296, 0.4417], ["C", "2a", 0.2825, 0.11, 0.5176], ["C", "2a", 0.2911, 0.4963, 0.9759], ["C", "2a", 0.3472, 0.8925, 0.5137], ["C", "2a", 0.3493, 0.873, 0.1791], ["H", "2a", 0.0318, 0.4594, 0.8436], ["H", "2a", 0.0582, 0.6539, 0.3204], ["H", "2a", 0.0862, 0.3313, 0.4554], ["H", "2a", 0.1281, 0.3206, 0.2051], ["H", "2a", 0.1531, 0.7081, 0.6612], ["H", "2a", 0.1827, 0.4144, 0.6966], ["H", "2a", 0.2011, 0.4753, 0.0245], ["H", "2a", 0.2245, 0.849, 0.1441], ["H", "2a", 0.3162, 0.5601, 0.4373], ["H", "2a", 0.3133, 0.3319, 0.9401], ["H", "2a", 0.3439, 0.2371, 0.5741], ["H", "2a", 0.3336, 0.7051, 0.8414], ["H", "2a", 0.3676, 0.919, 0.2657], ["H", "2a", 0.401, 0.9998, 0.1328], ["H", "2a", 0.4583, 0.8489, 0.5674], ["O", "2a", 0.01, 0.1324, 0.9314], ["O", "2a", 0.2124, 0.8884, 0.9377], ["O", "2a", 0.3603, 0.43, 0.2146], ["O", "2a", 0.3891, 0.1364, 0.7815], ["O", "2a", 0.4395, 0.5688, 0.046], ["N", "2a", 0.0095, 0.3127, 0.1804], ["S", "2a", 0.4461, 0.6098, 0.1728]], "relaxed_in": "r²SCAN+rVV10", "before_relaxation": {"source": "a measured one from the Crystallography Open Database", "space_group": "P2_1", "cell": {"a": 8.733, "b": 5.876, "c": 12.965, "beta": 103.32}, "sites": [["C", "2a", 0.0472, 0, 0.373], ["C", "2a", 0.0626, 0.9489, 0.899], ["C", "2a", 0.0868, 0.6006, 0.8147], ["C", "2a", 0.1067, 0.5592, 0.702], ["C", "2a", 0.1161, 0.7887, 0.3703], ["C", "2a", 0.1231, 0.1568, 0.4474], ["C", "2a", 0.2425, 0.6667, 0.8934], ["C", "2a", 0.2577, 0.7361, 0.4385], ["C", "2a", 0.2646, 0.1046, 0.5168], ["C", "2a", 0.2907, 0.491, 0.9793], ["C", "2a", 0.3333, 0.8942, 0.5126], ["C", "2a", 0.3493, 0.8569, 0.18], ["H", "2a", 0.0396, 0.4637, 0.841], ["H", "2a", 0.0651, 0.6781, 0.3208], ["H", "2a", 0.0773, 0.3024, 0.4508], ["H", "2a", 0.1104, 0.3021, 0.195], ["H", "2a", 0.1506, 0.6977, 0.6763], ["H", "2a", 0.1824, 0.4334, 0.703], ["H", "2a", 0.2078, 0.4748, 0.0196], ["H", "2a", 0.237, 0.8389, 0.1473], ["H", "2a", 0.3037, 0.5908, 0.4347], ["H", "2a", 0.3058, 0.3417, 0.9478], ["H", "2a", 0.3146, 0.214, 0.5674], ["H", "2a", 0.328, 0.6863, 0.8544], ["H", "2a", 0.3625, 0.9004, 0.2545], ["H", "2a", 0.3937, 0.9756, 0.1425], ["H", "2a", 0.4308, 0.8581, 0.5597], ["O", "2a", 0.0104, 0.1208, 0.9294], ["O", "2a", 0.2132, 0.8806, 0.9405], ["O", "2a", 0.3629, 0.4191, 0.2089], ["O", "2a", 0.3895, 0.1268, 0.7814], ["O", "2a", 0.4391, 0.5666, 0.0504], ["N", "2a", 0.0074, 0.3025, 0.1772], ["S", "2a", 0.4467, 0.5996, 0.1723]]}}, "values": {"formation_energy_eV_per_atom": -0.346, "energy_above_hull_meV_per_atom": 196, "cohesive_energy_eV_per_atom": 4.75, "band_gap_eV": 4.61, "gap_is_direct": true, "least_direct_gap_eV": 4.61, "density_g_per_cm3": 1.54, "volume_Å3_per_atom": 9.05, "magnetic_order": "none", "covalent_groups_of_non_metals_per_formula_unit": {"C12H15NO5S": 1}, "dimensions_of_bonding": 0, "is_polar": true, "nearest_neighbours_Å": {"H–N": 1.01, "C–H": 1.08, "C–O": 1.22, "C–C": 1.39, "O–S": 1.43}, "neighbours": {"C1": "3 C (1 at 1.39, 1 at 1.40 and 1 at 1.50 Å)", "C2": "2 O at 1.22 and 1.35 Å and 1 N at 1.35 Å", "C3": "1 H at 1.09 Å, 1 N at 1.45 Å and 2 C at 1.53 and 1.55 Å", "C4": "2 H at 1.09 Å (108° apart) and 2 C at 1.50 and 1.53 Å (C–C–C 112°)", "C5, C6, C8, C9 and C11": "1 H at 1.08 to 1.09 Å and 2 C at 1.39 to 1.40 Å (C–C–C 119 to 121°)", "C7": "1 H at 1.09 Å, 1 O at 1.44 Å and 2 C at 1.51 and 1.55 Å", "C10": "2 H at 1.09 Å (110° apart), 1 O at 1.46 Å and 1 C at 1.51 Å (O–C–C 109°)", "C12": "3 H at 1.09 Å and 1 S at 1.76 Å", "H1, H2, H3, H5, H6, H7, H8, H9, H10, H11, H12, H13, H14 and H15": "1 C at 1.08 to 1.09 Å", "H4": "1 N at 1.01 Å, facing 1 O at 2.09 Å (N–H···O 160°)", "O1": "1 C at 1.22 Å", "O2": "2 C at 1.35 and 1.44 Å (110° apart)", "O3 and O4": "1 S at 1.43 to 1.44 Å", "O5": "1 C at 1.46 Å and 1 S at 1.59 Å (C–O–S 119°)", "N": "1 H at 1.01 Å and 2 C at 1.35 and 1.45 Å (C–N–C 113°)", "S": "3 O (1 at 1.43, 1 at 1.44 and 1 at 1.59 Å) and 1 C at 1.76 Å"}, "lowest_mixture_of_other_formulas": [{"formula": "H2O", "space_group": "R-3", "share_of_atoms": 0.441, "formation_energy_eV_per_atom": -1.067, "structure_is_from": "the Materials Project"}, {"formula": "C", "share_of_atoms": 0.346}, {"formula": "(NH4)2S", "space_group": "Fm-3m", "share_of_atoms": 0.121, "formation_energy_eV_per_atom": -0.377, "structure_is_from": "OQMD"}, {"formula": "(NH4)2S5", "space_group": "P2_1/c", "share_of_atoms": 0.055, "formation_energy_eV_per_atom": -0.3, "structure_is_from": "the Materials Project"}, {"formula": "CH4", "space_group": "I-43m", "share_of_atoms": 0.037, "formation_energy_eV_per_atom": -0.258, "structure_is_from": "the Materials Project"}], "energy_above_that_mixture_meV_per_atom": 196}, "measured": ["Measured at 120 K: a = 8.733 Å, b = 5.876 Å, c = 12.965 Å and β = 103.32° (Cunico et al., Acta Crystallographica E, 2010; COD 2224976). The relaxed volume is 5.0% smaller. In the measured cell, the relaxed fractional coordinates put every atom but H within 0.16 Å of its measured place, and every H within 0.28 Å. A measured place of H is often rough, above all where it was found with X-rays, which hardly see H and put it too near the atom that it is bonded to."], "notes_on_the_results": {"notes": ["DFT reaches this structure both by itself and after a learned potential has taken the relaxation's first steps. No distortion of lower symmetry was looked for, except any that an order of spins or orbitals brings, so the crystal may be unstable against one.", "The strongest bonds, judged by their lengths, form separate C₁₂H₁₅O₅NS groups, and the shortest contact between those is H–O at 2.09 Å. Between atoms other than H it is C–O at 3.01 Å.", "No moments survive from a start with parallel spins.", "The band gap is direct, at the zone-boundary point k = (0, 0, 0.5). Here k is in the reciprocal axes of the conventional cell."]}, "run_times": {"relaxation_and_ground_state": ["The learned potential PET-MAD, first guess at the structure, which DFT may not use (68 atoms): 62 s on 4 vCPUs (AMD EPYC).", "r²SCAN+rVV10 single point, 2 runs (68 atoms, 18 k-points, spin-polarised): 19 to 21 s each on 16 vCPUs.", "r²SCAN+rVV10 relaxation, 5 runs (68 atoms): from 13 s (18 k-points, 2 steps) to 47 s (18 k-points, 15 steps) on 16 vCPUs, summing to 2.4 min.", "r²SCAN+rVV10 single point with band energies, 2 runs (68 atoms, 18 k-points): 30 s (bands at 23 k-points) and 56 s (bands at 88 k-points) on 16 vCPUs (AMD EPYC).", "Together these used 76 vCPU-minutes."]}}